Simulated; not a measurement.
{"formula": "Ca2LaIr", "space_group": "Pnma", "property": "orbital make-up of the electronic states", "method": {"name": "r²SCAN, with Löwdin's projections of the states", "program": "our DFT code", "known_error": "In our tests on 61 crystals, our DFT code and VASP agreed within 0.05 eV on a centre and 1 point on a share nine times in ten, but another choice of orbitals often changes a share by 10 to 60% of itself, and typically moves a centre by 0.1 eV, or by 0.3 for an early metal's d and 0.7 for a metal's p."}, "notes": ["Our DFT code projects the states on free atoms' orbitals, made orthogonal by Löwdin's method, and our own script averages over energy, so counts and shares are approximate.", "A shell's centre is the mean energy of the middle 80% of its filled states, over all its element's atoms, and its marks are the means around their 10% and 90% points. Its count includes its share of the bonds, so a formally empty shell has one too.", "Energies are from the Fermi level, and states are counted down to −12 eV, or −17 for La 5d. A shell may have gaps between its marks, so its centre is a mean and needn't be a level. Weight in a distant band can pull a mark far out, and the centre too.", "Densities of states are of both spins, and are converged to about 5%, except beside narrow peaks and in dips. Those at the Fermi level are averaged over about 0.1 eV, so beside a steep edge they take in its tail.", "The rest of the states lies in shells that aren't named, such as most elements' outer s, or in no orbital, as between the atoms. Most metals' empty p shells aren't projected on, so their neighbours' counts and shares take in part of that weight.", "The empty d shell of Ca is projected on for the shares, and not for the counts.", "The d shells of Ca and La are wide enough to take in part of the neighbours' states, so their weight in the filled states and at the Fermi level can be too high.", "The f shell of La is empty in the free atom, so its count is mixed in from other states, and its weight in the filled states and at the Fermi level depends much on the projection.", "These states are calculated without spin–orbit coupling, which would split Ir 5d."], "caution": "The crystal's structure or ground state is in some doubt; see the notes after the results.", "values": {"filled_shells": {"La 5d": {"electrons_per_atom": 2.5, "centre_eV": -1.89, "lower_mark_eV": -3.4, "upper_mark_eV": -0.2}, "La 4f": {"electrons_per_atom": 0.2, "centre_eV": -2.07, "lower_mark_eV": -2.8, "upper_mark_eV": -0.5}, "Ir 5d": {"electrons_per_atom": 8.4, "centre_eV": -2.47, "lower_mark_eV": -3.0, "upper_mark_eV": -1.8}}, "states_at_the_fermi_level_per_eV_per_atom": 0.59, "mean_states_per_eV_per_atom_in_ranges_from_the_fermi_level": {"−1.5 to 0 eV": 0.59, "−0.3 to 0 eV": 0.75, "0 to 0.3 eV": 0.83, "0 to 1.5 eV": 1.0}, "shares_at_the_fermi_level_percent": {"La 5d": 41, "Ca 3d": 28, "Ir 5d": 8, "La 4f": 2, "the rest": 21}, "states_at_the_fermi_level_per_eV_per_atom_of_its_element": {"Ca 3d": 0.33, "La 5d": 0.95, "La 4f": 0.04, "Ir 5d": 0.19}}, "structure": {"cell": {"a": 7.619, "b": 9.734, "c": 6.64}, "sites": [["Ca", "8d", 0.166, 0.0699, 0.168], ["La", "4c", 0.053, 0.25, 0.6526], ["Ir", "4c", 0.3714, 0.25, 0.4854]], "relaxed_in": "r²SCAN", "starting_structure": "a calculated one from the Alexandria database"}, "ground_state": {"method": "r²SCAN", "program": "our DFT code", "energy_above_hull_meV_per_atom": 19, "magnetic_order": "none"}, "notes_on_the_results": {"notes": ["Within 1.5 eV of the Fermi level the density of states, per eV and atom and averaged over about 0.1 eV, is highest (1.33) at +1.45 eV. Within 1.5 eV of the Fermi level it is lowest (0.45) at −0.75 eV.", "The remaining notes are on the crystal's structure and ground state.", "The crystal lies 19 meV per atom above another structure of this formula, one from OQMD in space group Cmcm."]}, "run_times": {"this_property": ["Our DFT code, r²SCAN single point with density of states, 2 runs (16 atoms, 120 k-points, 630-point k-mesh for the density of states): 45 to 91 s each on 16 vCPUs.", "Of these, the runs added for the analysis of the shells (methods run: r²SCAN) used 24 vCPU-minutes.", "Of these, the runs added for the analysis of the Fermi level (methods run: r²SCAN) used 12 vCPU-minutes.", "A calculation may also rest on runs that weren't added for it."]}}